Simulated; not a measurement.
{"formula": "SrFe12O19", "space_group": "P6_3/mmc", "property": "the electronic and static permittivities, Born charges and optical vibrations at Γ", "method": {"name": "the dielectric response, starting from the crystal as relaxed in HSE06", "program": "our DFT code", "as_run": ["Our DFT code calculated the response to a field and the vibrations at Γ by perturbation theory in HSE06, for the relaxed crystal, in its magnetic order. The force constants come from a coarser k-mesh than usual, on which soft polar vibrations come out too soft."], "in_general": "Perturbation theory gives the electronic permittivity and, except in most magnets, the Born charges. Where it can't take the ground state's functional, another stands in. Harmonic vibrations give the ions' part. Against measurements, r²SCAN's electronic permittivity was typically 5% off (HSE06's 2%), at worst 31% high or 66% low, and the top frequency 3%. Across 120 crystals, r²SCAN's static permittivity was typically 4% off below 20, and 21% above. Our DFT code gives the electrons' response and force constants. A repeat uses VASP. Our own scripts take slopes where runs give only forces or Berry phases, impose symmetry and sum rules, find the modes, and apply Gonze and Lee's formulas."}, "notes": ["Our DFT code calculated the response to a field and the vibrations at Γ by perturbation theory in HSE06, for the relaxed crystal, in its magnetic order. The force constants come from a coarser k-mesh than usual, on which soft polar vibrations come out too soft."], "caution": "Some of these results are doubtful; see the notes after them.", "values": {"electronic_permittivity": null, "static_permittivity": null, "refractive_index": null, "birefringence": null, "lowest_optical_vibration_at_Γ_in_cm⁻¹": null, "highest_vibration_at_Γ_without_the_longitudinal_shift_in_cm⁻¹": null, "highest_vibration_at_Γ_with_the_longitudinal_shift_in_cm⁻¹": null}, "structure": {"cell": {"a": 5.879, "c": 23.03}, "sites": [["Sr", "2c", "1/3", "2/3", 0.25], ["Fe", "2a", 0, 0, 0], ["Fe", "2b", 0, 0, 0.25], ["Fe", "4f", "1/3", "2/3", 0.527], ["Fe", "4f", "1/3", "2/3", 0.6908], ["Fe", "12k", 0.1689, 0.3378, 0.1091], ["O", "4e", 0, 0, 0.1513], ["O", "4f", "1/3", "2/3", 0.0552], ["O", "6h", 0.8185, 0.637, 0.25], ["O", "12k", 0.1571, 0.3142, 0.5523], ["O", "12k", 0.4959, 0.9918, 0.151]], "relaxed_in": "HSE06", "starting_structure": "a measured one from the Crystallography Open Database"}, "notes_on_the_results": {"notes": ["This tool's values are printed only as calculated, and are too unsure to count as results. It has a soft vibration that may be polar, which may need a finer k-mesh than is used for a cell of this size.", "Electronic permittivity ε∞, with the ions held: 5.72 in the plane of a and b and 5.09 along c, with a mean of 5.51. Well below the gap and above the vibrations, the mean gives a refractive index of 2.347, and the birefringence is 0.136, with the lower index for a field along c.", "Born charges in e, as means over directions, with their range over an element's sites: Sr +2.68, Fe +3.30 to +4.48, O −2.71 to −2.29.", "The static permittivity is too unsure to count as a result. A polar vibration, at 26i cm⁻¹, is too near zero to tell whether the crystal would distort, since for such a vibration a real frequency under 60 cm⁻¹ can't be told from an imaginary one. From the electrons and the real vibrations alone, the static permittivity would be 24.8 in the plane of a and b and 22.2 along c, with a mean of 24.0.", "Optical vibrations at Γ, without the longitudinal shift, run from 26i to 745 cm⁻¹, and number 189. The lowest one's kinetic energy is 84% Fe and 12% Sr, and the highest one's 99% O. With the field that a long polar wave brings, the polar vibrations reach 718 cm⁻¹ at most, so the highest frequency is still the 745 of one that isn't polar.", "By site, the lowest vibration's kinetic energy is 83% Fe2 and 12% Sr."], "on_the_method": {"caveats": ["This tool's values are printed only as calculated, and are too unsure to count as results. It has a soft vibration that may be polar, which may need a finer k-mesh than is used for a cell of this size.", "The static permittivity is too unsure to count as a result. A polar vibration, at 26i cm⁻¹, is too near zero to tell whether the crystal would distort, since for such a vibration a real frequency under 60 cm⁻¹ can't be told from an imaginary one."]}}, "run_times": {"this_calculation": ["Our DFT code, HSE06 DFPT Γ-point phonons with their ground state (64 atoms, 9 k-points, spin-polarised): 2.2 h on 32 vCPUs (AMD EPYC).", "Our DFT code, HSE06 single point (64 atoms, 16 k-points, spin-polarised): 1.9 min on 16 vCPUs (AMD EPYC).", "Our DFT code, HSE06 DFPT permittivity and Born charges with their ground state (64 atoms, 16 k-points, spin-polarised): 5.5 h on 32 vCPUs (AMD EPYC).", "Together these used 248 vCPU-hours."]}}